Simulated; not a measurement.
{"formula": "TmPO4", "space_group": "I4_1/amd", "property": "relaxed structure and formation energy", "method": {"name": "r²SCAN", "program": "our DFT code", "known_error": "On compounds of trivalent lanthanides with 4f in the core in our tests, it missed measured volumes by 1.5% and five formation enthalpies by 0.1 eV per atom on average. Its competing phases and elements may have used one too. Put on one zero, their energies agreed within 0.13 meV per atom in nine of ten, but about one magnetic run in fifty ended in another state."}, "notes": ["A learned potential took the relaxation's first steps, and DFT finished it. No distortion of lower symmetry was looked for, except any that an order of spins or orbitals brings, so the crystal may be unstable against one.", "The hull is built from a list of measured and predicted phases of these elements, in the same method. Most of those were relaxed by a learned potential and then loosely by DFT, which in a few left the potential's cell as it was.", "Tm is calculated as trivalent, with its 4f electrons held in the core, so their moment and levels are left out. Its PAW file is pslibrary's, regenerated with an added f projector that was set by agreement with VASP.", "The gap in r²SCAN is usually too narrow, but the 4f levels that are left out, above all Pr's and Tb's, can really lie inside a wide gap, and make the real one narrower still."], "structure": {"origin_choice": 2, "cell": {"a": 6.803, "c": 5.947}, "sites": [["Tm", "4a", 0, 0.75, 0.125], ["P", "4b", 0, 0.25, 0.375], ["O", "16h", 0, 0.0735, 0.2129]], "relaxed_in": "r²SCAN", "before_relaxation": {"source": "a measured one from the Crystallography Open Database", "space_group": "I4_1/amd", "origin_choice": 2, "cell": {"a": 6.829, "c": 5.98}, "sites": [["Tm", "4a", 0, 0.75, 0.125], ["P", "4b", 0, 0.25, 0.375], ["O", "16h", 0, 0.072, 0.213]]}}, "values": {"formation_energy_eV_per_atom": -3.343, "energy_above_hull_meV_per_atom": 0, "band_gap_eV": 6.99, "gap_is_direct": true, "least_direct_gap_eV": 6.99, "density_g_per_cm3": 6.37, "volume_Å3_per_atom": 11.47, "magnetic_order_without_4f_moments": "none", "dimensions_of_bonding": 3, "is_polar": false, "nearest_neighbours_Å": {"P–O": 1.54, "Tm–O": 2.26}, "neighbours": {"Tm": "8 O (4 at 2.26 and 4 at 2.34 Å) [distorted TmO₈ triangular dodecahedron]", "P": "4 O at 1.54 Å", "O": "1 P at 1.54 Å and 2 Tm at 2.26 and 2.34 Å"}, "shortest_distances_of_other_pairs_Å": {"Tm–Tm": 3.71}, "lowest_mixture_of_other_formulas": [{"formula": "Tm2P4O13", "space_group": "C222_1", "share_of_atoms": 0.792, "formation_energy_eV_per_atom": -2.928, "structure_is_from": "the Materials Project"}, {"formula": "Tm2O3", "space_group": "Ia-3", "share_of_atoms": 0.208, "formation_energy_eV_per_atom": -4.005, "structure_is_from": "the Materials Project"}], "energy_above_that_mixture_meV_per_atom": -191}, "measured": ["Measured at an unlisted temperature: a = 6.829 Å and c = 5.980 Å (Ni et al., American Mineralogist 80, 21, 1995; COD 9001659). The relaxed volume is 1.3% smaller. In the measured cell, the relaxed fractional coordinates put every atom within 0.01 Å of its measured place.", "The measured enthalpy of formation is −3.394 eV per atom, at 298 K, by oxide-melt solution calorimetry, taken here to be of the form with space group I4_1/amd (quoted by Gysi et al., Chemical Geology, 2021). Measured enthalpies take phosphorus as white or red, and white lies well above the black form that is calculated.", "The measured bulk modulus is 144 GPa, at room temperature, by x-ray diffraction under pressure, on a single crystal with misoriented domains (Gomis et al., arXiv:1705.10721, 2017).", "The measured isotropic Young's modulus is 162 GPa, on a polycrystal of at least 98% density (Hikichi et al., Phosphorus Research Bulletin, 1998).", "The measured isotropic Poisson's ratio is 0.303, on a polycrystal of at least 98% density (Hikichi et al., Phosphorus Research Bulletin, 1998).", "The measured pressure of the first change of structure is 21.2 GPa, to a monoclinic phase, probably of monazite type, at room temperature, by x-ray diffraction under pressure, on a single crystal with misoriented domains (Gomis et al., arXiv:1705.10721, 2017).", "The measured mean linear thermal expansion is 6 × 10⁻⁶/K, from 293 to 1,273 K, on a polycrystal (Hikichi et al., Phosphorus Research Bulletin, 1998).", "A measured enthalpy of formation is usually for about 298 K, and from the elements in their standard states. It includes zero-point motion and the heat that the compound and its elements take up from 0 K, which a calculated formation energy leaves out.", "Measured: formation enthalpy -1965 kJ/mol (powder, 298.15 K, oxide-melt solution calorimetry).", "Measured: volume 11.62 Å³/atom (diffraction)."], "notes_on_the_results": {"notes": ["The formation energy is relative to hcp Tm (with weak ferromagnetic 5d moments in r²SCAN; another order or stacking of that metal may lie slightly lower), black P (measured enthalpies start from red P or else from white P, which lies higher) and O₂ molecules.", "Learned potentials relaxed some other structures of this formula and put them higher, and DFT didn't calculate them, so one may still be lower. The nearest are in space groups P2_1/c and P6_422, and are estimated to lie about 55 and 65 meV per atom higher.", "The relaxed crystal is itself among the listed phases, one from the Materials Project, and the Materials Project or the COD lists a sample in its space group.", "Formation energies here have false steps from one lanthanide to the next. In our tests against measurement, and relative to La₂O₃, the sesquioxides in plain r²SCAN are bound too weakly by 0.4 eV for each Pr, 0.25 for Nd and 0.1 for Sm, and too strongly for Tb to Tm. The steps are smaller in alloys. The energy above the hull mostly cancels these steps. These calculations overstate the lanthanides' contraction. In our r²SCAN tests against measured cells, insulators' volumes were typically 2% too large with Pr or Nd and 1 to 2% too small with Dy to Tm, against 0.5% too large with Y, La or Lu.", "No moments survive from a start with parallel spins.", "The band gap is direct, at Γ."]}, "run_times": {"relaxation_and_ground_state": ["Our DFT code, r²SCAN single point, 2 runs (12 atoms): 6 s (256 k-points) and 7 s (4×4×4 k-mesh, spin-polarised) on 4 vCPUs (AMD EPYC).", "Our DFT code, r²SCAN relaxation (12 atoms, 4×4×4 k-mesh, 6 steps): 7 s on 4 vCPUs (AMD EPYC).", "Our DFT code, r²SCAN single point with band energies, 2 runs (12 atoms, 4×4×4 k-mesh): 5 s (bands at 3 k-points) and 7 s (bands at 50 k-points) on 4 vCPUs (AMD EPYC).", "Together these used 2.1 vCPU-minutes."]}}